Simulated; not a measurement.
{"formula": "CoAsP", "space_group": "P2_1", "property": "band gap", "method": {"name": "HSE06, without phonons or spin–orbit coupling, but for the values that name the coupling", "program": "dft", "known_error": "In our tests on eight compounds of Cr, Fe, Co or Ni without moments, HSE06's gap was always wider than the measured one, by 0.5 to 2.3 eV, about as much as it lay above plain r²SCAN's."}, "notes": ["If this gap lies between the filled and the empty d levels of Co, HSE06 may overstate it, since in pyrite it sets such levels over 1 eV farther apart than GW does (Zhang and Jiang, 2021, Front. Chem. 9, 747972).", "HSE06's band edges were sought on its k-mesh, at points where the ground state's bands lie at or near their edges, and where its own levels pointed to a narrower gap. So a place that symmetry doesn't fix is usually taken from those bands, and is only rough.", "Coordinates of k are in the reciprocal axes of the conventional cell.", "The remaining notes are on the crystal's structure and ground state.", "r²SCAN puts the magnetic metals Cr, Fe and Co too low in energy beside many of their compounds, so one that has been made can seem unstable, most of all where that element is among its competing phases."], "structure": {"cell": {"a": 5.711, "b": 5.685, "c": 5.768, "beta": 115.26}, "sites": [["Co", "2a", 0.2199, 0, 0.4739], ["Co", "2a", 0.2375, 0.5028, 0.9556], ["As", "2a", 0.1601, 0.8756, 0.0712], ["As", "2a", 0.342, 0.3761, 0.3869], ["P", "2a", 0.1568, 0.6385, 0.5752], ["P", "2a", 0.3467, 0.1347, 0.8811]], "relaxed_in": "r²SCAN", "starting_structure": "a calculated one from the Alexandria database"}, "values": {"band_gap_eV": 0.49, "gap_type": "indirect, but nearly direct", "valence_top_at": "near k = (0.2, 0, 0.33)", "conduction_bottom_at": "zone-boundary point k = (0.5, 0, 0)", "least_direct_gap_eV": 0.5, "least_direct_gap_at": "zone-boundary point k = (0.5, 0, 0)", "band_gap_with_spin_orbit_eV": 0.48}, "ground_state": {"method": "r²SCAN", "program": "dft", "energy_above_hull_meV_per_atom": 30, "band_gap_eV": 0.38, "magnetic_order": "none"}, "notes_on_the_results": {"notes": ["The gap with spin–orbit coupling is HSE06's, less the 0.01 eV that the coupling takes from the gap in r²SCAN on this structure.", "The remaining notes are on the crystal's structure and ground state.", "The crystal lies 30 meV per atom above another structure of this formula, one from Alexandria in space group P2_1/c."]}, "run_times": {"this_property": ["HSE06 single point with band energies (12 atoms, 96 k-points, bands at 10 k-points): 44 s on 16 vCPUs (AMD EPYC).", "r²SCAN+SOC single point with band energies (12 atoms, 96 k-points, with a search for the band edges over many further k-points): 55 s on 16 vCPUs (AMD EPYC).", "Together these used 26 vCPU-minutes.", "Of these, the runs added for a study of the band edges with spin–orbit coupling (methods run: r²SCAN+SOC) used 15 vCPU-minutes.", "A calculation may also rest on runs that weren't added for it."]}}